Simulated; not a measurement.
{"formula": "Sc5Cu4Au", "space_group": "P4/mmm", "property": "electric field gradients and quadrupole couplings", "method": {"name": "r²SCAN", "program": "dft", "known_error": "These runs use's own PAW data, which differ from the ground state's."}, "notes": ["The gradients are for atoms at rest. Vzz is the tensor's principal value of largest size. A coupling is the size of eQVzz/h, for the isotope's tabulated quadrupole moment Q (Stone, IAEA, INDC(NDS)-0833, 2021). A site's number counts its element's sites in the structure's order.", "Spin–orbit coupling is left out, which can move the gradients at and beside Au. In our tests it moved some heavy elements' by next to nothing, and Bi's in Bi₂Se₃ by over half."], "caution": "Some of these results are doubtful; see the notes after them.", "values": {"sites": {"Sc1": {"Vzz_1e21_V_per_m2": 0.23, "asymmetry": 0.0, "isotope": "45Sc", "quadrupole_coupling_size_MHz": 1.23, "highest_NQR_line_MHz": 0.263}, "Sc2": {"Vzz_1e21_V_per_m2": 0.06, "asymmetry": 0.0, "isotope": "45Sc", "quadrupole_coupling_size_MHz": 0.323, "highest_NQR_line_MHz": 0.069}, "Sc3": {"Vzz_1e21_V_per_m2": 0.16, "asymmetry": 0.0, "isotope": "45Sc", "quadrupole_coupling_size_MHz": 0.846, "highest_NQR_line_MHz": 0.181}, "Cu1": {"Vzz_1e21_V_per_m2": null}, "Cu2": {"Vzz_1e21_V_per_m2": 0.81, "asymmetry": 0.0, "isotope": "63Cu", "quadrupole_coupling_size_MHz": 4.33, "highest_NQR_line_MHz": 2.16}, "Au": {"Vzz_1e21_V_per_m2": -11.5, "asymmetry": 0.0, "Vzz_axis": "along c", "isotope": "197Au", "quadrupole_coupling_size_MHz": 152, "highest_NQR_line_MHz": 75.8}}}, "structure": {"cell": {"a": 3.268, "c": 16.334}, "sites": [["Sc", "1a", 0, 0, 0], ["Sc", "2g", 0, 0, 0.1963], ["Sc", "2g", 0, 0, 0.392], ["Cu", "2h", 0.5, 0.5, 0.0976], ["Cu", "2h", 0.5, 0.5, 0.2939], ["Au", "1d", 0.5, 0.5, 0.5]], "relaxed_in": "r²SCAN", "starting_structure": "a calculated one from the Alexandria database"}, "ground_state": {"method": "r²SCAN", "program": "dft", "energy_above_hull_meV_per_atom": 10, "magnetic_order": "none"}, "notes_on_the_results": {"notes": ["In 10²¹ V/m², Vzz comes out as −0.04 (asymmetry 0.00) at Cu1. That isn't given as a value, since it changes much with the k-points.", "By Löwdin's projections in the DFT code, Au's d orbitals hold 9.59 electrons, and dxy + dx²−y² − (dxz + dyz)/2 − dz² is +0.02, with z along the axis of Vzz. These counts move charge from anions to cations, so they compare only between sites with like neighbours, and to about 0.03 electron. A positive imbalance makes Vzz more positive, but uneven p orbitals, which aren't counted, often outweigh it.", "The gradient at Au is less sure than the known error says. Those of linear gold(I) were 11 to 38% too small, and those of square-planar gold(III) up to 1.9 mm/s off, most of all where the measured one is near zero.", "At Sc1, Sc2, Sc3 and Cu2, a coarser mesh of k-points may change the gradient by up to a quarter, or by 0.04 × 10²¹ V/m² where it is small."]}, "run_times": {"this_property": ["r²SCAN single point with electric field gradients (10 atoms, 2,352 k-points): 3.1 min on 4 vCPUs (Intel Xeon).", "r²SCAN single point with electric field gradients on a coarser k-mesh as a check (10 atoms, 1,176 k-points): 74 s on 4 vCPUs (Intel Xeon).", "r²SCAN single point (10 atoms, 484 k-points): 33 s on 4 vCPUs (AMD EPYC).", "Together these used 20 vCPU-minutes."]}}